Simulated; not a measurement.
{"fragment": "SiBrCl", "formula": "SiBrCl", "face": "hexagonal MoSi₂(10-11)", "about": "Part of a network of reactions for the thermal atomic layer deposition of MoSi2 on itself. The slab was cut from the crystal at rev-vdW-DF2's lattice (a = 4.612, c = 6.600 Å), and is 6.8 Å thick, with its lowest 45% of atoms held and Si outermost. In rev-vdW-DF2 it had the lowest surface energy, by only 0.7%, of 24 endings of 6 low-index faces that aren't polar, each in its smallest cell, at chemical potentials midway between those of the film's equilibria with its two neighbouring solids. In rev-vdW-DF2's tests of this slab with Cl, CO and an adatom, a finer k-mesh than the energies' moved an energy of adsorption by up to 0.02 eV (1.5%), a wider cell (where the site was the same) by 0.02 eV (1.3%), and more held layers by 0.03 eV (2.0%), where the percentages are of those energies' mean size. The solid MoSi2 of a cycle's reactions is the usual form, against which this one's static energy is +0.028 eV an atom in rev-vdW-DF2. The film is taken to be this form of the crystal, though it may grow in another, or be amorphous.", "method": "Plane-wave PAW DFT. rev-vdW-DF2 made the structures and vibrations, from starts that learned potentials proposed, and r²SCAN+rVV10, optB88-vdW and RPBE are single points on those structures. optB88-vdW is close kin to rev-vdW-DF2, so their agreement shows little, and RPBE has no dispersion, so it binds large fragments too weakly. A star marks what is adsorbed. Each fragment is alone in its cell on a clean face, where a film that grows is crowded and rough. Energies are electronic, with no zero-point energy unless they say so. The slab is Mo18Si42, with its lowest 27 atoms held, in a cell of 1.07 nm² by 22.5 Å, with a dipole correction. Its k-mesh is 2×2 shifted for structures and 3×3 for energies, which are extrapolated from a Gaussian smearing of 0.2 eV. Each energy had a search for lower electronic states. rev-vdW-DF2's also tested for a magnet, and the other methods have spin only where it found one. Free molecules and solids were relaxed in rev-vdW-DF2 too, in cells and meshes of their own, and each method has one cutoff for them and the slab. Atoms count as bonded within 1.22 times the sum of their covalent radii plus 0.1 Å, and hollows of different stacking aren't told apart. Wavenumbers are with the slab held still, so by the reduced mass the stretch of a bond to one of its atoms is too low, by up to about half where that atom is much the lighter.", "search": "The learned potential PET-MAD relaxed 112 starts, which were made by docking it at random sites. It then tried 64 changes to the lowest. Another learned potential relaxed 144 more starts. DFT relaxed 5 of the proposed structures.", "known_errors": ["Against 9 binding energies of H, O and small molecules on Ru, Rh and Ir, derived from measurements, the mean absolute error was 0.33 eV (29% of the mean size) in rev-vdW-DF2, 0.49 (43%) in r²SCAN+rVV10, 0.33 (29%) in optB88-vdW and 0.29 (25%) in RPBE. In rev-vdW-DF2, all of them were too strong. RPBE's error is mostly that of NH₃ and two alkanes, which it binds too weakly or not at all. In rev-vdW-DF2, 7 differences between them of over 0.2 eV (0.61 on average) were 25% off, and 100% had the right sign. So rev-vdW-DF2 missed our pass mark (0.2 eV and 25%, with differences under 50% off and 85% right in sign). Trends between faces are barely tested. No measured case had a halogen, a precursor or a large ligand, or was on Mo or a compound.", "A random 75 early fragments were searched again, about three times as hard and from another seed. In rev-vdW-DF2 that found a state over 0.1 eV lower (3% of a mean formation energy) in 6 of them, by at most 0.8 eV. The larger ones among them had had about 50 to 65 starts on PET-MAD, where later ones have 112."], "first_starts_that_became_something_else_on_PET-MAD": {"SiBr* + Cl*": 14, "SiCl* + Br*": 11}, "formation_energy_eV": {"reaction": "HCl(g) + SiH4(g) + HBr(g) → SiBrCl* + 3 H2(g)", "rev-vdW-DF2": -2.64, "r²SCAN+rVV10": -2.7, "optB88-vdW": -2.67, "RPBE": -1.71, "range": "0.99 eV, 41% of their mean size (0.06 eV without RPBE)", "signs": "agree"}, "in_rev-vdW-DF2": {"bonded": "Si to 1 Mo and 1 Si", "bonds_to_the_slab_Å": {"Si2–Si(s)": [2.42], "Si2–Mo(s)": [2.5]}, "own_bonds_Å": {"Cl1–Si2": 2.09, "Si2–Br3": 2.28}, "bader_charge_e": -0.18, "bader_charges_e": {"Cl1": -0.74, "Si2": 1.19, "Br3": -0.63}, "work_function_eV": {"clean": 5.07, "with_it": 5.3}, "d_band_centre_of_the_bonded_atoms_when_clean_eV": -0.1, "largest_move_of_a_slab_atom_Å": 0.61, "wavenumbers_cm-1": "25 48 74 90 123 194 243 387 500", "poses_and_their_eV_above_it_on_the_structures_mesh": [["Si to 1 Mo and 1 Si", 0.0], ["Si to 1 Mo and 1 Si", 0.02], ["Si to 2 Si", 0.45]], "structure_Å": "Cl1 0.00 0.00 2.70; Si2 0.48 -1.33 1.17; Br3 1.41 -3.06 2.32; Mo(s) 1.06 -0.68 -1.18; Si(s) -1.55 -2.23 0.19"}, "doubts": ["Some of these results are doubtful; see the notes after them."], "notes_on_the_results": {"doubts": ["In DFT 2 of its 5 starts didn't stay whole, and the lowest of those became SiCl* + Br*, so this minimum may be a high and short-lived one, whose energy is no guide to how strongly the face binds it."]}, "run_times": ["a search for a fragment's poses with the learned potential PET-MAD (63 atoms): 523 s on 16 vCPUs (Intel Xeon).", "relaxations with a learned potential, and not DFT (63 atoms): 17 s on one shared H100.", "rev-vdW-DF2 relaxation of a slab, 6 runs (60 to 63 atoms): 35 to 139 s each on 16 vCPUs (AMD EPYC, Intel Xeon).", "rev-vdW-DF2 single point on a slab, with a search for lower electronic states, 3 runs (60 to 63 atoms): 17 to 202 s each on 16 vCPUs (AMD EPYC).", "r²SCAN+rVV10 single point on a slab, with a search for lower electronic states, 2 runs (60 to 63 atoms): 61 to 83 s each on 16 vCPUs (AMD EPYC).", "optB88-vdW single point on a slab, with a search for lower electronic states, 2 runs (60 to 63 atoms): 54 to 101 s each on 16 vCPUs (Intel Xeon).", "RPBE single point on a slab, with a search for lower electronic states, 2 runs (60 to 63 atoms): 34 to 67 s each on 16 vCPUs (Intel Xeon).", "rev-vdW-DF2 force constants of an adsorbate by finite differences in the DFT code (63 atoms): 240 s on 16 vCPUs (Intel Xeon)."]}